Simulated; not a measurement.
{"formula": "LaRhPdAu", "space_group": "Pmmm", "property": "plasma frequency and Fermi velocity", "method": {"name": "r²SCAN", "program": "The DFT code and BoltzTraP2 26.3.1", "known_error": "In our tests on 28 metals, its plasma frequencies missed the measured ones by 13% in the median and were mostly too high, most of all in the magnets Fe and FeSn, at 1.7 and 2.6 times the measured."}, "notes": ["BoltzTraP2 interpolated the bands from 432 irreducible k-points. The sums over the Fermi surface are at 300 K, without spin–orbit coupling. The plasma frequency is Drude's, unscreened. All electrons are taken to have one mean free path λ, which isn't calculated. Correlations that make electrons heavier are left out."], "structure": {"cell": {"a": 3.952, "b": 4.254, "c": 4.482}, "sites": [["La", "1a", 0, 0, 0], ["Rh", "1f", 0.5, 0.5, 0], ["Pd", "1d", 0.5, 0, 0.5], ["Au", "1g", 0, 0.5, 0.5]], "relaxed_in": "r²SCAN", "starting_structure": "a calculated one from the Alexandria database"}, "values": {"plasma_frequency_eV": 4.38, "rms_fermi_velocity_1e5_m_per_s": 6.2, "resistivity_times_mean_free_path_1e-16_ohm_m2": 17.7, "lowest_plasma_frequency_eV": 4.19, "highest_plasma_frequency_eV": 4.63, "resistivity_times_mean_free_path_along_best_axis_1e-16_ohm_m2": 16.2, "resistivity_times_mean_free_path_along_worst_axis_1e-16_ohm_m2": 19.0}, "ground_state": {"method": "r²SCAN", "program": "dft", "energy_above_hull_meV_per_atom": 64, "magnetic_order": "none"}, "notes_on_the_results": {"notes": ["The plasma frequency is 4.63 eV along c, 4.30 along a and 4.19 along b, with a root mean square of 4.38. On their own k-mesh, these sums have 0.36 states per eV and atom at the Fermi level.", "The resistivity times λ is 16.2 × 10⁻¹⁶ Ω m² along c, 18.2 along a and 19.0 along b, with a harmonic mean of 17.7."]}, "run_times": {"this_property": ["r²SCAN single point with band energies, 3 runs (4 atoms, 588 k-points): from 11 s (bands at 175 k-points) to 16 s (bands at 432 k-points) on 4 vCPUs (AMD EPYC), summing to 42 s.", "BoltzTraP2, band interpolation and Boltzmann transport, 2 runs (4 atoms, 3 bands): 9 s (175 irreducible k-points) and 9 s (432 irreducible k-points) on 4 vCPUs (AMD EPYC).", "Together these used 4.0 vCPU-minutes."]}}